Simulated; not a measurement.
{"formula": "Eu4OCl6", "space_group": "P6_3mc", "property": "infrared spectrum", "method": {"name": "r²SCAN+rVV10, from the harmonic vibrations at Γ and the Born charges, with those charges from Berry phases, and with the electronic permittivity in HSE06", "program": "dft", "known_error": "In our tests of r²SCAN on 200 measured infrared and Raman lines of 41 crystals, half of the frequencies were within 1.6% and nine in ten within 7%, soft ones worst, but no intensity was compared with a measurement; none of those tests was on a magnet."}, "notes": ["In our tests HSE06's electronic permittivity was 5% below the measured one in MnO, but 20 and 51% above it in two compounds of Eu.", "By symmetry, the optical modes are 11E2, seen in Raman spectra alone; 7A1 + 10E1, seen in both Raman and infrared spectra; and 3A2 + 8B1 + 3B2, seen in neither.", "Only a few kinds of bond are examined in naming a mode's motion, so it may also stretch others.", "The lines are at their harmonic, transverse frequencies. Stability away from Γ wasn't calculated. Intensities are areas, averaged over directions and for a mole of the formula as it's written. A relative one has the largest as 100, and is null where symmetry forbids the line. Brackets give the direction of the field that is absorbed. Only the main shares of the kinetic energy are given.", "The remaining notes are on the crystal's structure and ground state.", "r²SCAN can make the volume of a compound of divalent Eu 5% too small.", "r²SCAN puts europium's filled 4f states too high, so the real gap may be much wider than r²SCAN's.", "r²SCAN+rVV10 can choose the wrong magnetic order, or give one to a crystal that really has none."], "values": {"infrared_active_lines": 17, "strongest_line_cm-1": 380, "its_intensity_km_per_mol": 625, "total_intensity_km_per_mol": 2287, "highest_polar_longitudinal_frequency_cm-1": 407, "lines": [{"frequency_cm-1": 45, "symmetry": "E2", "relative_intensity": null, "raman_active": true, "kinetic_energy": "Eu 86%"}, {"frequency_cm-1": 59, "symmetry": "A2", "relative_intensity": null, "raman_active": false, "kinetic_energy": "Eu 93%", "motion": "turns Eu₄O groups"}, {"frequency_cm-1": 60, "symmetry": "E1 (⊥ c)", "relative_intensity": 0, "raman_active": true, "kinetic_energy": "Eu 90%", "motion": "turns Eu₄O groups"}, {"frequency_cm-1": 61, "symmetry": "B1", "relative_intensity": null, "raman_active": false, "kinetic_energy": "Eu 86%", "motion": "shifts Eu₄O groups"}, {"frequency_cm-1": 64, "symmetry": "E2", "relative_intensity": null, "raman_active": true, "kinetic_energy": "Eu 92%", "motion": "shifts Eu₄O groups"}, {"frequency_cm-1": 64, "symmetry": "B2", "relative_intensity": null, "raman_active": false, "kinetic_energy": "Eu 95%", "motion": "turns Eu₄O groups"}, {"frequency_cm-1": 68, "symmetry": "E2", "relative_intensity": null, "raman_active": true, "kinetic_energy": "Eu 82%, Cl 18%"}, {"frequency_cm-1": 80, "symmetry": "E1 (⊥ c)", "relative_intensity": 0, "raman_active": true, "kinetic_energy": "Eu 93%", "motion": "bends Eu₄O groups"}, {"frequency_cm-1": 98, "symmetry": "E1 (⊥ c)", "relative_intensity": 9, "raman_active": true, "kinetic_energy": "Cl 83%, Eu 16%"}, {"frequency_cm-1": 100, "symmetry": "E1 (⊥ c)", "relative_intensity": 7, "raman_active": true, "kinetic_energy": "Eu 88%", "motion": "bends Eu₄O groups"}, {"frequency_cm-1": 101, "symmetry": "E2", "relative_intensity": null, "raman_active": true, "kinetic_energy": "Cl 59%, Eu 41%"}, {"frequency_cm-1": 103, "symmetry": "E2", "relative_intensity": null, "raman_active": true, "kinetic_energy": "Cl 55%, Eu 44%"}, {"frequency_cm-1": 105, "symmetry": "B1", "relative_intensity": null, "raman_active": false, "kinetic_energy": "Eu 54%, Cl 45%"}, {"frequency_cm-1": 107, "symmetry": "A1 (∥ c)", "relative_intensity": 2, "raman_active": true, "kinetic_energy": "Eu 92%", "motion": "bends Eu₄O groups"}, {"frequency_cm-1": 116, "symmetry": "B1", "relative_intensity": null, "raman_active": false, "kinetic_energy": "Cl 56%, Eu 43%"}, {"frequency_cm-1": 118, "symmetry": "A1 (∥ c)", "relative_intensity": 20, "raman_active": true, "kinetic_energy": "Cl 84%"}, {"frequency_cm-1": 122, "symmetry": "B2", "relative_intensity": null, "raman_active": false, "kinetic_energy": "Cl 99%", "motion": "stretches Eu–Cl"}, {"frequency_cm-1": 141, "symmetry": "E2", "relative_intensity": null, "raman_active": true, "kinetic_energy": "Cl 92%", "motion": "stretches Eu–Cl"}, {"frequency_cm-1": 144, "symmetry": "E1 (⊥ c)", "relative_intensity": 76, "raman_active": true, "kinetic_energy": "Cl 84%, Eu 15%", "motion": "stretches Eu–Cl"}, {"frequency_cm-1": 144, "symmetry": "A2", "relative_intensity": null, "raman_active": false, "kinetic_energy": "Cl 100%", "motion": "stretches Eu–Cl"}, {"frequency_cm-1": 145, "symmetry": "B1", "relative_intensity": null, "raman_active": false, "kinetic_energy": "Eu 77%, Cl 23%", "motion": "stretches Eu–O symmetrically"}, {"frequency_cm-1": 147, "symmetry": "A1 (∥ c)", "relative_intensity": 25, "raman_active": true, "kinetic_energy": "Eu 60%, Cl 40%"}, {"frequency_cm-1": 150, "symmetry": "E2", "relative_intensity": null, "raman_active": true, "kinetic_energy": "Cl 81%, Eu 19%", "motion": "stretches Eu–Cl"}, {"frequency_cm-1": 154, "symmetry": "A1 (∥ c)", "relative_intensity": 0, "raman_active": true, "kinetic_energy": "Cl 95%", "motion": "stretches Eu–Cl"}, {"frequency_cm-1": 156, "symmetry": "E1 (⊥ c)", "relative_intensity": 23, "raman_active": true, "kinetic_energy": "Cl 84%, Eu 16%", "motion": "stretches Eu–Cl"}, {"frequency_cm-1": 158, "symmetry": "E2", "relative_intensity": null, "raman_active": true, "kinetic_energy": "Cl 84%, Eu 16%", "motion": "stretches Eu–Cl"}, {"frequency_cm-1": 161, "symmetry": "B1", "relative_intensity": null, "raman_active": false, "kinetic_energy": "Cl 83%, Eu 17%", "motion": "stretches Eu–Cl"}, {"frequency_cm-1": 163, "symmetry": "A1 (∥ c)", "relative_intensity": 24, "raman_active": true, "kinetic_energy": "Cl 52%, Eu 48%"}, {"frequency_cm-1": 167, "symmetry": "E1 (⊥ c)", "relative_intensity": 2, "raman_active": true, "kinetic_energy": "Cl 98%", "motion": "stretches Eu–Cl"}, {"frequency_cm-1": 184, "symmetry": "A1 (∥ c)", "relative_intensity": 1, "raman_active": true, "kinetic_energy": "Cl 96%", "motion": "stretches Eu–Cl"}, {"frequency_cm-1": 185, "symmetry": "E1 (⊥ c)", "relative_intensity": 3, "raman_active": true, "kinetic_energy": "Cl 99%", "motion": "stretches Eu–Cl"}, {"frequency_cm-1": 188, "symmetry": "E2", "relative_intensity": null, "raman_active": true, "kinetic_energy": "Cl 94%", "motion": "stretches Eu–Cl"}, {"frequency_cm-1": 194, "symmetry": "B1", "relative_intensity": null, "raman_active": false, "kinetic_energy": "Cl 96%", "motion": "stretches Eu–Cl"}, {"frequency_cm-1": 207, "symmetry": "B1", "relative_intensity": null, "raman_active": false, "kinetic_energy": "Cl 84%, Eu 16%", "motion": "stretches Eu–Cl"}, {"frequency_cm-1": 209, "symmetry": "A2", "relative_intensity": null, "raman_active": false, "kinetic_energy": "Cl 93%", "motion": "stretches Eu–Cl"}, {"frequency_cm-1": 212, "symmetry": "E2", "relative_intensity": null, "raman_active": true, "kinetic_energy": "Cl 94%", "motion": "stretches Eu–Cl"}, {"frequency_cm-1": 221, "symmetry": "B2", "relative_intensity": null, "raman_active": false, "kinetic_energy": "Cl 95%", "motion": "stretches Eu–Cl"}, {"frequency_cm-1": 223, "symmetry": "E1 (⊥ c)", "relative_intensity": 15, "raman_active": true, "kinetic_energy": "Cl 97%", "motion": "stretches Eu–Cl"}, {"frequency_cm-1": 370, "symmetry": "A1 (∥ c)", "relative_intensity": 58, "raman_active": true, "kinetic_energy": "O 95%", "motion": "stretches Eu–O antisymmetrically"}, {"frequency_cm-1": 371, "symmetry": "B1", "relative_intensity": null, "raman_active": false, "kinetic_energy": "O 95%", "motion": "stretches Eu–O antisymmetrically"}, {"frequency_cm-1": 379, "symmetry": "E2", "relative_intensity": null, "raman_active": true, "kinetic_energy": "O 95%", "motion": "stretches Eu–O antisymmetrically"}, {"frequency_cm-1": 380, "symmetry": "E1 (⊥ c)", "relative_intensity": 100, "raman_active": true, "kinetic_energy": "O 94%", "motion": "stretches Eu–O antisymmetrically"}]}, "structure": {"cell": {"a": 9.348, "c": 7.056}, "sites": [["Eu", "2b", "1/3", "2/3", 0], ["Eu", "6c", 0.1962, 0.8038, 0.434], ["O", "2b", "1/3", "2/3", 0.329], ["Cl", "6c", 0.1408, 0.8592, 0.0399], ["Cl", "6c", 0.4678, 0.5322, 0.7205]], "relaxed_in": "r²SCAN+rVV10", "starting_structure": "a measured one from the Crystallography Open Database"}, "ground_state": {"method": "r²SCAN+rVV10", "program": "dft", "energy_above_hull_meV_per_atom": 0, "magnetic_order": "ferromagnetic"}, "notes_on_the_results": {"notes": ["The Born charges, as means over directions and each element's atoms, are 2.47 for Eu, −2.34 for O and −1.26 for Cl. A line's dipole needn't follow from the mean Born charges, since their principal values run from −1.55 to −0.92 for Cl."]}, "run_times": {"this_property": ["r²SCAN+rVV10 finite-difference Γ-point phonons with their ground state (22 atoms, 80 k-points, spin-polarised): 14 min on 16 vCPUs (AMD EPYC).", "r²SCAN+rVV10 single point with Berry-phase polarisation, 17 runs (22 atoms, 96 k-points, spin-polarised): 39 to 91 s each on 16 vCPUs (AMD EPYC), summing to 19 min.", "HSE06 single point (22 atoms, 3×3×3 k-mesh, spin-polarised): 89 s on 16 vCPUs (AMD EPYC).", "HSE06 DFPT permittivity and Born charges with their ground state (22 atoms, 3×3×3 k-mesh, further k-points of its own for the field's response, spin-polarised): 11 min on 32 vCPUs (AMD EPYC).", "Together these used 15 vCPU-hours."]}}